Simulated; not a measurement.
{"series": "Loss of Cl from SeClZ as a radical, in the gas", "what_changes": "the ligand Z, which stays", "about": "These values are gathered from the members' own records, and the series may have further members that aren't given here. A pair of members is compared in the methods that have both. The methods disagree on it if two put it in opposite orders, each by more than any stated margin, and it's otherwise too close to tell if one is within that margin. Signs are counted likewise. A percentage is null where the mean size is within the margin. Agreement between methods doesn't show that they're right.", "quantities": [{"quantity": "the reaction's enthalpy at 298 K, in kJ/mol", "methods_and_checks": ["Single points, in Gaussian bases, on PBE0-D3(BJ) structures, with shared vibrational and spin–orbit terms. CCSD(T) is in a triple-zeta basis, with MP2's correction to quadruple zeta. A member may never have been made. The check that follows covers only the members that are marked as within it. On 36 measured main-group bond enthalpies (nearly all to H, halogens or alkyls, and none of them to Ga or In), ωB97M-V is off by a mean of 10 kJ/mol (3.1%), and passes the marks that were set beforehand."], "members": [{"member": "SeHCl (Z = H)", "note": "It's within the check.", "ωB97M-V": 247.2, "PBE0-D3(BJ)": 252.8, "r²SCAN-D4": 250.0, "ωB97M(2)": 247.1, "CCSD(T)": 239.0}, {"member": "SeMeCl (Z = Me)", "note": "It's within the check.", "ωB97M-V": 257.0, "PBE0-D3(BJ)": 261.4, "r²SCAN-D4": 259.6, "ωB97M(2)": 257.8, "CCSD(T)": 249.8}, {"member": "SeCl2 (Z = Cl)", "note": "It's within the check.", "ωB97M-V": 242.2, "PBE0-D3(BJ)": 247.7, "r²SCAN-D4": 247.5, "ωB97M(2)": 242.2, "CCSD(T)": 234.4}], "agreement": {"margin": 4.0, "all methods": {"on_each_member's_sign": {"agree": 3, "disagree": 0}, "on_each_pair's_order": {"agree": 2, "disagree": 0, "too_close_to_tell": 1}}, "PBE0-D3(BJ) against ωB97M-V": {"on_each_member's_sign": {"agree": 3, "disagree": 0}, "on_each_pair's_order": {"agree": 3, "disagree": 0}, "mean_difference": 5.17, "mean_absolute_difference_as_percent_of_the_mean_size": 2.1, "mean_absolute_difference_in_changes_between_members_as_percent_of_their_mean_size": 8.1}, "r²SCAN-D4 against ωB97M-V": {"on_each_member's_sign": {"agree": 3, "disagree": 0}, "on_each_pair's_order": {"agree": 2, "disagree": 0, "too_close_to_tell": 1}, "mean_difference": 3.57, "mean_absolute_difference_as_percent_of_the_mean_size": 1.4, "mean_absolute_difference_in_changes_between_members_as_percent_of_their_mean_size": 18.2}, "ωB97M(2) against ωB97M-V": {"on_each_member's_sign": {"agree": 3, "disagree": 0}, "on_each_pair's_order": {"agree": 3, "disagree": 0}, "mean_difference": 0.233, "mean_absolute_difference_as_percent_of_the_mean_size": 0.1, "mean_absolute_difference_in_changes_between_members_as_percent_of_their_mean_size": 6.1}, "CCSD(T) against ωB97M-V": {"on_each_member's_sign": {"agree": 3, "disagree": 0}, "on_each_pair's_order": {"agree": 3, "disagree": 0}, "mean_difference": -7.73, "mean_absolute_difference_as_percent_of_the_mean_size": 3.1, "mean_absolute_difference_in_changes_between_members_as_percent_of_their_mean_size": 6.8}}}, {"quantity": "the length of the bond that breaks, in Å", "methods_and_checks": ["Relaxed in PBE0-D3(BJ), in the DFT code. On 33 measured gas-phase bond lengths, PBE0-D3(BJ) is off by a mean of 0.009 Å (0.5%), and passes the marks that were set beforehand."], "members": [{"member": "SeHCl (Z = H)", "PBE0-D3(BJ)": 2.159}, {"member": "SeMeCl (Z = Me)", "PBE0-D3(BJ)": 2.163}, {"member": "SeCl2 (Z = Cl)", "PBE0-D3(BJ)": 2.145}]}]}